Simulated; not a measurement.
{"material": "amorphous Zr₃₆Al₃₄Hf₃₀ oxide", "family": "amorphous high-κ oxides", "design": {"base": "Zr", "second": "Al", "second_percent": 34, "third": "Hf", "third_percent": 30, "fourth": null, "fourth_percent": 0, "nitrogen": 0}, "nominal_atomic_percent": {"Al": 12.01, "Hf": 10.6, "O": 64.66, "Zr": 12.72}, "method": "One cell of this glass, which learned potentials quenched from the melt and DFT then relaxed. One cell's values scatter about the glass's. Springs kept the hot anions from pairing. So fast a quench leaves more disorder than a real glass has, and the composition may really crystallise or unmix. VASP then calculated the cells in r²SCAN+rVV10 at one k-point, without spin. A cell counts as relaxed if no force is over 0.15 eV/Å. A learned potential proposes how the ions follow a strain or a field, and directions in which it slides are pinned. That can leave one cell's modulus a fifth too high. The moduli are Voigt's averages, an upper bound. Neighbours are counted within 1.32 times the cation's usual distance to its three nearest anions, and their means are over the cations. The mean bond length averages each kind of bond's median. The formation energy is from the elements' crystals and molecules, whose runs had their own cutoff and k-meshes, with no correction. The electrons' responses are plain r²SCAN's. The spectrum is of independent electrons on a finer mesh, with the empty bands raised by HSE06's shift. Tauc's line is fitted where α is 30,000 to 200,000 per cm, and no gap is given where it ends well below the cells' lowest transitions. The index is at 633 nm, from ε∞ in a finite field, with that spectrum's dispersion.", "check_against_measurements": {"summary": "Against measurements on dense films and bulk glasses of oxides and oxynitrides, this method's mean error, and its root-mean-square error in a change, were: density 1% low and 5% (45 cases); Young's modulus 18% low and 21% (29 cases); index 1% high and 3% (34 cases); dielectric constant κ 3% low and 37% (76 cases); Tauc gap 13% low and 23% (31 cases, and 1 with no value). Over amorphous materials of all sorts, they were 1% high and 2% for 50 bond lengths, and 1% high and 13% for 53 coordination numbers. No formation energy or thermal conductivity was compared.", "properties": {"density": {"bar": "met", "least_change_taken_as_resolved": "12%"}, "Young's modulus": {"bar": "missed, with an error in a change of 21% (23% among films), against a bar of 11% and 64% for predicting no change", "least_change_taken_as_resolved": "26%"}, "refractive index": {"bar": "missed, with an error in a change of 4.1% among films, against a bar of 3.5% and 19% for predicting no change", "least_change_taken_as_resolved": "7%"}, "dielectric constant κ": {"bar": "missed, with an error in a change of 37% (45% among films), against a bar of 15% and 90% for predicting no change", "least_change_taken_as_resolved": "57%"}, "Tauc gap": {"bar": "missed, with an error in a change of 23%, against a bar of 9% and 39% for predicting no change", "least_change_taken_as_resolved": "26%"}, "mean bond length": {"bar": "missed, with an error in a change of 2.7% among films, against a bar of 2% and 22% for predicting no change", "least_change_taken_as_resolved": "4%"}, "mean coordination number": {"bar": "missed, with an error in a change of 13% (15% among films), against a bar of 10% and 69% for predicting no change", "least_change_taken_as_resolved": "17%"}}}, "known_limit": "In the comparison with measurements, five of nine films with much La or Zr had a calculated κ of 1.6 to 1.8 times the measured one, though two of LaLuO₃ had a third too little. So a rise in κ that comes from adding either may not be real.", "atoms_in_the_cell": {"Al": 12, "Hf": 11, "O": 66, "Zr": 13}, "density_g_per_cm3": 6.151, "youngs_modulus_gpa": 155.974, "mean_coordination": 5.889, "mean_bond_length_angstrom": 2.046, "formation_energy_ev_per_atom": -3.524, "bulk_modulus_gpa": 138.077, "shear_modulus_gpa": 59.454, "failures": [], "structure_from_the_learned_potential": {"cubic_cell_side_angstrom": 10.702, "positions_angstrom": {"Al": [[7.872, 7.41, 1.727], [3.627, 6.369, 9.761], [4.685, 10.68, 3.813], [9.425, 7.017, 9.615], [2.466, 4.743, 7.49], [0.241, 9.894, 8.646], [7.991, 7.03, 6.407], [8.951, 9.777, 0.321], [10.048, 9.283, 6.04], [7.623, 10.13, 8.369], [0.456, 6.337, 6.126], [9.247, 2.22, 2.85]], "Hf": [[9.027, 4.072, 5.433], [2.647, 8.282, 7.286], [3.149, 3.016, 5.004], [6.756, 1.101, 0.766], [3.09, 0.27, 10.374], [8.067, 3.917, 9.328], [7.976, 1.106, 5.787], [3.149, 6.038, 4.048], [5.742, 4.602, 6.142], [0.173, 1.713, 0.473], [1.398, 7.872, 0.652]], "O": [[5.009, 0.541, 0.049], [5.107, 4.181, 4.194], [1.848, 2.046, 9.988], [7.253, 8.302, 5.444], [7.045, 0.917, 7.591], [1.209, 6.632, 4.591], [8.747, 8.08, 3.109], [4.185, 1.694, 3.843], [5.294, 8.944, 3.947], [2.165, 9.909, 8.84], [8.92, 4.022, 7.573], [9.232, 9.763, 7.716], [9.452, 3.898, 3.442], [0.694, 3.729, 1.007], [3.696, 7.519, 5.609], [6.469, 8.435, 1.848], [4.77, 6.319, 2.705], [4.032, 4.156, 0.66], [3.764, 1.258, 8.544], [3.109, 8.948, 0.437], [7.959, 1.471, 3.708], [3.304, 9.928, 3.0], [7.656, 5.525, 5.547], [8.565, 8.007, 0.169], [7.144, 3.049, 5.426], [2.056, 1.125, 5.024], [6.731, 5.375, 10.088], [2.398, 4.266, 3.698], [6.376, 3.973, 7.946], [4.958, 6.881, 0.123], [10.381, 10.547, 10.305], [10.659, 6.55, 1.71], [0.477, 9.455, 4.523], [8.31, 10.529, 1.758], [0.517, 9.175, 1.96], [2.139, 6.166, 10.603], [7.666, 10.506, 10.052], [0.177, 8.044, 9.601], [2.111, 2.922, 6.868], [6.352, 8.965, 8.069], [6.331, 3.046, 1.797], [9.395, 5.341, 10.217], [1.727, 6.459, 7.312], [9.765, 2.562, 9.498], [8.844, 10.184, 5.064], [0.838, 9.142, 7.009], [3.564, 4.931, 6.02], [6.142, 0.205, 5.067], [0.114, 4.653, 6.095], [8.263, 6.976, 8.242], [4.04, 7.589, 8.567], [2.473, 7.343, 2.495], [3.732, 9.905, 6.547], [1.143, 4.342, 8.695], [9.749, 7.432, 5.932], [9.658, 2.171, 5.946], [6.784, 2.447, 9.905], [4.766, 2.652, 6.421], [0.518, 0.884, 7.802], [0.008, 1.368, 2.612], [5.942, 6.598, 6.993], [7.762, 5.676, 1.844], [5.934, 0.409, 2.56], [1.919, 0.686, 1.262], [3.641, 4.85, 8.838], [8.952, 2.652, 1.16]], "Zr": [[5.386, 8.621, 6.029], [5.673, 5.052, 1.243], [7.369, 9.708, 3.522], [0.056, 7.831, 3.4], [6.2, 7.08, 8.939], [9.693, 4.798, 1.496], [2.387, 0.762, 7.094], [6.046, 2.453, 3.669], [5.526, 2.136, 8.249], [2.247, 4.0, 10.432], [1.47, 0.076, 3.248], [0.024, 2.918, 7.76], [4.386, 8.248, 2.009]]}}, "structure_relaxed_by_dft": {"cubic_cell_side_angstrom": 10.693, "positions_angstrom": {"Al": [[7.827, 7.412, 1.752], [3.696, 6.22, 10.029], [4.878, 0.114, 3.81], [9.36, 7.025, 9.595], [2.482, 4.705, 7.528], [10.644, 9.953, 8.501], [8.021, 6.96, 6.363], [9.054, 9.613, 0.488], [10.297, 9.107, 5.657], [7.44, 10.215, 8.588], [0.507, 6.235, 5.877], [9.212, 1.534, 2.786]], "Hf": [[9.034, 3.894, 5.361], [2.645, 8.146, 7.445], [3.238, 2.95, 5.105], [6.916, 1.26, 0.747], [3.237, 0.429, 10.269], [8.113, 4.08, 9.243], [8.02, 0.876, 6.067], [3.297, 5.977, 4.306], [5.85, 4.594, 6.2], [0.16, 1.629, 0.368], [1.547, 8.585, 0.099]], "O": [[5.059, 1.192, 10.52], [5.371, 4.368, 4.18], [2.058, 2.202, 10.39], [7.228, 8.159, 5.316], [6.784, 0.944, 7.755], [1.42, 6.717, 4.446], [8.838, 8.062, 3.051], [4.551, 1.816, 4.088], [5.031, 9.021, 3.975], [2.062, 9.668, 9.028], [9.013, 4.062, 7.503], [8.968, 10.152, 7.698], [8.986, 3.385, 3.391], [0.422, 3.666, 1.023], [3.739, 7.477, 5.761], [6.509, 8.529, 2.007], [4.442, 6.508, 2.728], [3.757, 4.726, 0.668], [3.618, 1.169, 8.403], [3.661, 9.229, 0.233], [7.988, 1.194, 3.981], [3.602, 10.475, 2.622], [7.757, 5.424, 5.537], [8.309, 7.917, 0.084], [7.168, 2.902, 5.595], [2.226, 1.005, 4.908], [6.629, 5.343, 10.164], [2.592, 4.209, 3.767], [6.42, 4.038, 8.019], [5.048, 7.004, 0.255], [10.151, 10.593, 10.159], [10.386, 5.81, 2.517], [0.559, 9.326, 4.165], [8.611, 10.558, 1.962], [10.514, 8.641, 1.166], [2.038, 6.611, 10.523], [7.555, 10.385, 10.311], [10.653, 8.178, 9.235], [2.066, 2.885, 6.838], [6.325, 8.95, 8.12], [6.313, 3.21, 1.736], [9.353, 5.398, 10.341], [1.684, 6.375, 7.171], [9.818, 2.663, 9.514], [8.959, 10.038, 5.11], [0.873, 9.383, 6.859], [3.632, 4.895, 6.077], [6.221, 10.642, 5.246], [0.159, 4.556, 5.811], [8.236, 6.837, 8.21], [4.045, 7.369, 8.648], [2.118, 8.317, 2.189], [3.674, 9.768, 6.731], [1.092, 4.379, 8.694], [9.827, 7.377, 5.917], [9.674, 2.037, 6.067], [7.047, 2.527, 9.872], [4.759, 2.772, 6.596], [0.623, 0.932, 8.034], [0.234, 1.302, 2.537], [6.006, 6.595, 6.975], [7.562, 5.715, 1.97], [6.131, 0.56, 2.564], [1.616, 0.026, 0.873], [3.554, 4.768, 8.932], [8.838, 2.236, 1.164]], "Zr": [[5.41, 8.647, 6.032], [5.607, 5.158, 1.372], [7.487, 9.648, 3.628], [0.212, 7.659, 2.93], [6.191, 7.081, 8.985], [9.333, 4.49, 1.642], [2.295, 0.594, 6.961], [6.338, 2.604, 3.667], [5.426, 2.263, 8.483], [1.937, 4.241, 10.533], [1.669, 10.604, 3.039], [0.034, 2.902, 7.724], [4.424, 8.443, 1.956]]}}, "run_times": ["melt and quench on the learned potential PET-MAD-S 1.6 (with VASP's single points, to correct its pressure), 6 runs (99 to 102 atoms): 4,374 to 6,365 s each on 4 vCPUs (Intel Xeon).", "r²SCAN+rVV10 relaxation in VASP, 6 runs (99 to 102 atoms): 339 to 1,924 s each on 16 vCPUs (AMD EPYC, Intel Xeon).", "r²SCAN response to a field in VASP, 4 runs (99 to 102 atoms): 1,409 to 1,954 s each on 16 vCPUs (AMD EPYC).", "r²SCAN+rVV10 force constants in VASP, 4 runs (99 to 102 atoms): 483 to 690 s each on 16 vCPUs (AMD EPYC, Intel Xeon).", "r²SCAN+rVV10 elastic constants in VASP, 6 runs (99 to 102 atoms): 685 to 1,039 s each on 16 vCPUs (AMD EPYC, Intel Xeon).", "HSE06 levels in VASP, 4 runs (99 to 102 atoms): 132 to 243 s each on 16 vCPUs (AMD EPYC, Intel Xeon).", "r²SCAN optical spectrum in VASP, 4 runs (99 to 102 atoms): 640 to 1,505 s each on 16 vCPUs (AMD EPYC, Intel Xeon)."]}